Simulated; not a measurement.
{"formula": "NbPd4Zn5", "space_group": "P4/mmm", "property": "Bader charges", "method": {"name": "r²SCAN, with Bader's analysis of the density", "program": "our DFT code", "known_error": "In our tests on over 100 crystals, our DFT code's and VASP's mean charges of an element differed by 0.01 e in the median, and by about 0.3 e at most, in perchlorates, where our DFT code's match a calculation with all the electrons."}, "notes": ["Sites are numbered by element in the order of the structure's list, and are given only where an element's atoms differ by 0.05 e or more.", "A Bader charge is not an oxidation state: in a salt it's usually smaller, and in an alloy it also counts how the atoms share the space.", "Our own script averages the atoms' charges, and gives any maximum of the density on a bond between two like atoms of a non-metal or metalloid to those atoms.", "Electrons between the atoms, as in an electride, count as an atom's unless the density has a maximum there."], "structure": {"cell": {"a": 2.888, "c": 17.178}, "sites": [["Nb", "1a", 0, 0, 0], ["Pd", "2g", 0, 0, 0.2101], ["Pd", "2g", 0, 0, 0.4032], ["Zn", "1d", 0.5, 0.5, 0.5], ["Zn", "2h", 0.5, 0.5, 0.1131], ["Zn", "2h", 0.5, 0.5, 0.3058]], "relaxed_in": "r²SCAN", "starting_structure": "a calculated one from the Alexandria database"}, "values": {"mean_charges_e": {"Nb": 0.58, "Pd": -0.48, "Zn": 0.26}, "charges_of_unlike_sites_e": {"Zn1": 0.47, "Zn2": -0.05, "Zn3": 0.47}, "mean_basin_volumes_Å3": {"Nb": 16.5, "Pd": 16.6, "Zn": 12.1}}, "ground_state": {"method": "r²SCAN", "program": "our DFT code", "energy_above_hull_meV_per_atom": 34, "magnetic_order": "none"}, "run_times": {"this_property": ["Our DFT code, r²SCAN single point with Bader charges (10 atoms, 576 k-points): 30 s on 4 vCPUs (AMD EPYC)."]}}